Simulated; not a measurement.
{"material": "amorphous Si₇₉Al₁₅P₆ oxide", "family": "silicate glasses and oxynitrides", "design": {"base": "Si", "second": "Al", "second_percent": 15, "third": "P", "third_percent": 6, "fourth": null, "fourth_percent": 0, "nitrogen": 0}, "nominal_atomic_percent": {"Al": 5.08, "O": 66.16, "P": 2.03, "Si": 26.73}, "method": "One cell of this glass, which learned potentials quenched from the melt and DFT then relaxed. One cell's values scatter about the glass's. Springs kept the hot anions from pairing. So fast a quench leaves more disorder than a real glass has, and the composition may really crystallise or unmix. VASP then calculated the cells in r²SCAN+rVV10 at one k-point, without spin. A cell counts as relaxed if no force is over 0.15 eV/Å. A learned potential proposes how the ions follow a strain or a field, and directions in which it slides are pinned. That can leave one cell's modulus a fifth too high. The moduli are Voigt's averages, an upper bound. Neighbours are counted within 1.32 times the cation's usual distance to its three nearest anions, and their means are over the cations. The mean bond length averages each kind of bond's median. The formation energy is from the elements' crystals and molecules, whose runs had their own cutoff and k-meshes, with no correction. The electrons' responses are plain r²SCAN's. The spectrum is of independent electrons on a finer mesh, with the empty bands raised by HSE06's shift. Tauc's line is fitted where α is 30,000 to 200,000 per cm, and no gap is given where it ends well below the cells' lowest transitions. The index is at 633 nm, from ε∞ in a finite field, with that spectrum's dispersion.", "check_against_measurements": {"summary": "Against measurements on dense films and bulk glasses of oxides and oxynitrides, this method's mean error, and its root-mean-square error in a change, were: density 1% low and 5% (45 cases); Young's modulus 18% low and 21% (29 cases); index 1% high and 3% (34 cases); dielectric constant κ 3% low and 37% (76 cases); Tauc gap 13% low and 23% (31 cases, and 1 with no value). Over amorphous materials of all sorts, they were 1% high and 2% for 50 bond lengths, and 1% high and 13% for 53 coordination numbers. No formation energy or thermal conductivity was compared.", "properties": {"density": {"bar": "met", "least_change_taken_as_resolved": "12%"}, "Young's modulus": {"bar": "missed, with an error in a change of 21% (23% among films), against a bar of 11% and 64% for predicting no change", "least_change_taken_as_resolved": "26%"}, "refractive index": {"bar": "missed, with an error in a change of 4.1% among films, against a bar of 3.5% and 19% for predicting no change", "least_change_taken_as_resolved": "7%"}, "dielectric constant κ": {"bar": "missed, with an error in a change of 37% (45% among films), against a bar of 15% and 90% for predicting no change", "least_change_taken_as_resolved": "57%"}, "Tauc gap": {"bar": "missed, with an error in a change of 23%, against a bar of 9% and 39% for predicting no change", "least_change_taken_as_resolved": "26%"}, "mean bond length": {"bar": "missed, with an error in a change of 2.7% among films, against a bar of 2% and 22% for predicting no change", "least_change_taken_as_resolved": "4%"}, "mean coordination number": {"bar": "missed, with an error in a change of 13% (15% among films), against a bar of 10% and 69% for predicting no change", "least_change_taken_as_resolved": "17%"}}}, "atoms_in_the_cell": {"Al": 6, "O": 68, "P": 2, "Si": 27}, "density_g_per_cm3": 2.233, "youngs_modulus_gpa": 68.322, "mean_coordination": 4.0, "mean_bond_length_angstrom": 1.641, "formation_energy_ev_per_atom": -2.924, "static_dielectric_constant": 3.933, "refractive_index": 1.466, "tauc_gap_ev": 7.129, "bulk_modulus_gpa": 40.091, "shear_modulus_gpa": 28.094, "electronic_dielectric_constant": 2.127, "hse06_gap_between_levels_at_gamma_ev": 6.457, "failures": [], "structure_from_the_learned_potential": {"cubic_cell_side_angstrom": 11.565, "positions_angstrom": {"Al": [[8.751, 7.592, 2.626], [4.472, 0.4, 6.826], [6.926, 7.142, 8.255], [6.056, 6.759, 11.142], [10.846, 5.145, 2.744], [1.298, 0.239, 0.005]], "O": [[9.19, 6.138, 11.191], [1.683, 4.766, 11.321], [0.95, 8.756, 8.494], [3.145, 5.561, 1.847], [9.585, 1.655, 0.82], [9.074, 10.899, 8.743], [9.341, 1.504, 4.288], [10.903, 3.423, 2.417], [4.126, 2.615, 9.929], [0.626, 1.621, 0.746], [1.869, 10.632, 1.12], [10.861, 3.695, 11.414], [9.409, 1.987, 8.382], [6.748, 1.375, 4.691], [9.68, 10.728, 1.696], [0.71, 10.973, 10.135], [0.551, 8.046, 5.816], [7.633, 0.74, 7.063], [7.812, 3.709, 7.353], [6.429, 6.164, 6.884], [7.794, 3.295, 3.076], [5.537, 4.295, 8.796], [8.264, 10.822, 5.048], [2.661, 8.161, 1.607], [3.97, 1.524, 5.559], [3.33, 5.753, 8.306], [1.108, 4.435, 8.104], [4.551, 7.169, 3.376], [7.009, 7.772, 3.0], [11.425, 5.815, 4.252], [3.446, 3.163, 0.79], [9.223, 8.169, 1.089], [3.634, 11.541, 8.259], [8.101, 6.05, 8.901], [10.162, 4.289, 7.969], [5.362, 1.382, 0.404], [5.654, 3.875, 5.762], [7.608, 8.717, 8.102], [1.896, 5.842, 6.039], [4.133, 5.376, 10.892], [9.593, 8.681, 3.608], [7.271, 7.95, 10.91], [0.186, 9.061, 2.234], [9.584, 8.61, 9.974], [5.455, 6.87, 9.395], [2.969, 9.69, 9.966], [7.673, 0.772, 2.357], [7.697, 0.026, 11.493], [10.146, 8.976, 7.398], [6.598, 1.77, 9.73], [10.81, 10.871, 4.051], [9.003, 5.744, 2.837], [5.418, 7.05, 1.159], [6.797, 5.168, 11.139], [8.571, 3.742, 9.817], [6.331, 5.423, 2.895], [5.327, 11.046, 10.24], [11.451, 5.894, 1.28], [7.888, 4.987, 5.07], [11.173, 6.599, 7.612], [0.972, 8.581, 11.229], [11.373, 5.761, 10.004], [10.194, 0.318, 6.492], [3.036, 0.662, 10.928], [5.659, 10.94, 6.116], [3.206, 3.701, 6.717], [5.183, 2.065, 7.555], [2.059, 7.104, 3.854]], "P": [[5.853, 6.886, 2.602], [8.96, 3.448, 8.361]], "Si": [[9.719, 0.052, 4.952], [3.041, 6.994, 2.626], [6.33, 0.604, 10.888], [11.526, 8.157, 7.333], [2.376, 4.953, 7.256], [4.477, 2.876, 6.233], [7.02, 0.094, 5.693], [0.988, 6.692, 4.984], [9.102, 0.522, 7.674], [9.048, 9.262, 8.57], [3.757, 11.071, 9.78], [5.46, 2.692, 9.04], [10.451, 9.802, 2.847], [11.369, 5.298, 8.488], [4.546, 5.509, 9.304], [8.855, 7.772, 11.171], [8.152, 5.283, 10.302], [1.403, 9.112, 1.169], [7.888, 1.766, 3.599], [6.905, 4.759, 6.332], [10.921, 2.569, 1.034], [1.309, 9.486, 9.91], [3.967, 1.981, 11.411], [3.093, 4.736, 0.461], [8.719, 0.356, 1.191], [7.777, 4.836, 3.475], [0.094, 5.103, 11.465]]}}, "structure_relaxed_by_dft": {"cubic_cell_side_angstrom": 11.546, "positions_angstrom": {"Al": [[8.743, 7.579, 2.642], [4.427, 0.393, 6.793], [6.919, 7.128, 8.234], [6.045, 6.763, 11.128], [10.82, 5.147, 2.741], [1.291, 0.247, 11.538]], "O": [[9.187, 6.122, 11.186], [1.672, 4.75, 11.311], [0.95, 8.726, 8.477], [3.142, 5.548, 1.851], [9.561, 1.656, 0.812], [9.067, 10.891, 8.756], [9.331, 1.508, 4.276], [10.871, 3.428, 2.406], [4.12, 2.597, 9.911], [0.623, 1.637, 0.72], [1.844, 10.615, 1.107], [10.826, 3.708, 11.384], [9.39, 1.989, 8.372], [6.74, 1.38, 4.683], [9.685, 10.707, 1.691], [0.706, 10.945, 10.112], [0.551, 8.051, 5.799], [7.619, 0.735, 7.058], [7.801, 3.696, 7.349], [6.432, 6.153, 6.865], [7.778, 3.281, 3.04], [5.526, 4.284, 8.776], [8.254, 10.81, 5.041], [2.677, 8.156, 1.599], [3.942, 1.524, 5.529], [3.329, 5.758, 8.289], [1.105, 4.438, 8.094], [4.545, 7.156, 3.378], [6.998, 7.76, 2.993], [11.395, 5.813, 4.248], [3.445, 3.152, 0.791], [9.231, 8.156, 1.11], [3.602, 11.528, 8.239], [8.085, 6.036, 8.896], [10.141, 4.285, 7.979], [5.367, 1.375, 0.395], [5.65, 3.861, 5.745], [7.601, 8.705, 8.113], [1.89, 5.84, 6.026], [4.121, 5.366, 10.876], [9.584, 8.666, 3.63], [7.274, 7.941, 10.924], [0.196, 9.025, 2.247], [9.588, 8.595, 9.97], [5.46, 6.858, 9.383], [2.968, 9.661, 9.95], [7.665, 0.747, 2.351], [7.694, 0.007, 11.463], [10.127, 8.981, 7.386], [6.595, 1.763, 9.698], [10.806, 10.86, 4.046], [8.985, 5.739, 2.829], [5.407, 7.034, 1.164], [6.78, 5.17, 11.139], [8.541, 3.732, 9.811], [6.315, 5.414, 2.899], [5.32, 11.027, 10.204], [11.437, 5.901, 1.286], [7.89, 4.958, 5.054], [11.137, 6.593, 7.582], [0.969, 8.548, 11.212], [11.362, 5.784, 9.987], [10.182, 0.319, 6.49], [3.032, 0.647, 10.913], [5.638, 10.928, 6.103], [3.208, 3.703, 6.711], [5.166, 2.051, 7.53], [2.049, 7.098, 3.84]], "P": [[5.843, 6.876, 2.6], [8.941, 3.445, 8.36]], "Si": [[9.712, 0.057, 4.948], [3.04, 6.985, 2.622], [6.331, 0.596, 10.856], [11.499, 8.15, 7.313], [2.373, 4.953, 7.244], [4.464, 2.868, 6.206], [7.001, 0.096, 5.684], [0.981, 6.691, 4.973], [9.087, 0.523, 7.674], [9.039, 9.254, 8.574], [3.746, 11.049, 9.755], [5.448, 2.679, 9.011], [10.444, 9.779, 2.851], [11.346, 5.303, 8.475], [4.54, 5.501, 9.29], [8.858, 7.761, 11.171], [8.137, 5.272, 10.302], [1.401, 9.087, 1.169], [7.875, 1.757, 3.583], [6.902, 4.742, 6.318], [10.893, 2.577, 1.021], [1.307, 9.456, 9.892], [3.964, 1.967, 11.396], [3.087, 4.724, 0.462], [8.71, 0.344, 1.18], [7.765, 4.818, 3.458], [0.088, 5.114, 11.446]]}}, "run_times": ["melt and quench on the learned potential PET-MAD-S 1.6 (with VASP's single points, to correct its pressure), 6 runs (98 to 103 atoms): 7,569 to 8,200 s each on 4 vCPUs (AMD EPYC).", "r²SCAN+rVV10 relaxation in VASP, 6 runs (98 to 103 atoms): 229 to 1,292 s each on 16 vCPUs (AMD EPYC, Intel Xeon).", "r²SCAN response to a field in VASP, 4 runs (98 to 103 atoms): 896 to 1,754 s each on 16 vCPUs (AMD EPYC, Intel Xeon).", "r²SCAN+rVV10 force constants in VASP, 4 runs (98 to 103 atoms): 418 to 729 s each on 16 vCPUs (AMD EPYC, Intel Xeon).", "r²SCAN+rVV10 elastic constants in VASP, 6 runs (98 to 103 atoms): 742 to 1,332 s each on 16 vCPUs (AMD EPYC).", "HSE06 levels in VASP, 4 runs (98 to 103 atoms): 97 to 253 s each on 16 vCPUs (AMD EPYC, Intel Xeon).", "r²SCAN optical spectrum in VASP, 4 runs (98 to 103 atoms): 436 to 780 s each on 16 vCPUs (AMD EPYC, Intel Xeon).", "r²SCAN response to a field in VASP (again, by damped steps, as the Born charges had missed their sum rule), 3 runs (98 to 103 atoms): 1,012 to 1,876 s each on 16 vCPUs (AMD EPYC, Intel Xeon)."]}